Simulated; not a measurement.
{"formula": "Cr2AlC", "space_group": "R3m", "property": "Raman spectrum", "method": {"name": "harmonic modes at Γ, from force constants by displacements in r²SCAN", "program": "The DFT code, with our own scripts for the modes and their symmetries", "known_error": "In our tests on 8 metals, half of 23 measured Raman lines were met within 2.1%, but three were 13 to 15% off."}, "notes": ["Only a few kinds of bond are examined in naming a mode's motion, so it may also stretch others.", "The lines' areas aren't calculated.", "The magnetic order has less symmetry than the atoms, and the modes are averaged over its domains, so any splitting that it causes is left out.", "Scattering by magnons is left out.", "The k-points can move a metal's low modes far: in our tests a denser mesh raised one by half in one metal, and made a large imaginary one real in another.", "The remaining notes are on the crystal's structure and ground state.", "r²SCAN puts the magnetic metals Cr, Fe and Co too low in energy beside many of their compounds, so one that has been made can seem unstable, most of all where that element is among its competing phases.", "r²SCAN can give a metal moments that are too large, or that the real one lacks, and can choose the wrong order."], "caution": "Some of these results are doubtful; see the notes after them.", "structure": {"cell": {"a": 2.847, "c": 19.235}, "sites": [["Cr", "3a", 0, 0, 0], ["Cr", "3a", 0, 0, 0.2192], ["Al", "3a", 0, 0, 0.4424], ["C", "3a", 0, 0, 0.6099]], "relaxed_in": "r²SCAN", "starting_structure": "a calculated one from the Alexandria database"}, "values": {"lines_allowed_by_symmetry": 6, "strongest_line_cm-1": null, "strongest_line_percent_of_area": null, "strongest_line_efficiency_1e-9_per_cm_per_sr": null, "total_efficiency_1e-9_per_cm_per_sr": null, "lines": [{"frequency_cm-1": 183, "symmetry": "E", "kinetic_energy_and_motion": "Al 81%, Cr 17%"}, {"frequency_cm-1": 247, "symmetry": "E", "kinetic_energy_and_motion": "Cr 100%"}, {"frequency_cm-1": 329, "symmetry": "A1", "kinetic_energy_and_motion": "Al 77%, Cr 18%"}, {"frequency_cm-1": 341, "symmetry": "A1", "kinetic_energy_and_motion": "Cr 97%"}, {"frequency_cm-1": 564, "symmetry": "A1", "kinetic_energy_and_motion": "C 87%; stretches Cr–C"}, {"frequency_cm-1": 653, "symmetry": "E", "kinetic_energy_and_motion": "C 90%; stretches Cr–C"}], "optical_modes_by_where_symmetry_allows_them": {"Raman and infrared": "3A1 + 3E"}}, "ground_state": {"method": "r²SCAN", "program": "dft", "energy_above_hull_meV_per_atom": 18, "magnetic_order": "antiferromagnetic"}, "notes_on_the_results": {"notes": ["In r²SCAN the crystal has no gap, so any laser would be in resonance.", "A separate calculation of its harmonic spectrum, by frozen waves, found no imaginary mode at its own wavevectors.", "The remaining notes are on the crystal's structure and ground state.", "The crystal lies 18 meV per atom above another structure of this formula, one from the Materials Project in space group P6_3/mmc.", "In its magnetic order, a distortion strains the crystal by up to 0.8% and shifts atoms by up to 0.03 Å, which is averaged out in the structure that is given."]}, "run_times": {"this_property": ["r²SCAN finite-difference Γ-point phonons with their ground state (8 atoms, 968 k-points, spin-polarised): 21 min on 16 vCPUs (AMD EPYC)."]}}